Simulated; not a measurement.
{"material": "amorphous Si₇₉Ca₂₁ oxynitride with 56% N", "family": "silicate glasses and oxynitrides", "design": {"base": "Si", "second": "Ca", "second_percent": 21, "third": null, "third_percent": 0, "fourth": null, "fourth_percent": 0, "nitrogen": 56}, "nominal_atomic_percent": {"Ca": 8.76, "N": 32.65, "O": 25.65, "Si": 32.94}, "method": "The learned potential PET-MAD-S 1.6 cooled 6 melts of about 99 atoms (starting temperature 3600 to 4200 K) at 79 to 92 K/ps, with its pressure corrected to DFT's, to 45% of their starting temperature, and then to 300 K in a few ps. r²SCAN+rVV10 then relaxed each glass's atoms and volume at 0 K. Springs kept the hot anions from pairing. So fast a quench leaves more disorder than a real glass has, and the composition may really crystallise or unmix. VASP then calculated the cells in r²SCAN+rVV10 at one k-point, without spin. A cell counts as relaxed if no force is over 0.15 eV/Å. A learned potential proposes how the ions follow a strain or a field, and directions in which it slides are pinned. That can leave one cell's modulus a fifth too high. The moduli are Voigt's averages, an upper bound. Neighbours are counted within 1.32 times the cation's usual distance to its three nearest anions, and their means are over the cations. The mean bond length averages each kind of bond's median. The formation energy is from the elements' crystals and molecules, whose runs had their own cutoff and k-meshes, with no correction. The electrons' responses are plain r²SCAN's. The spectrum is of independent electrons on a finer mesh, with the empty bands raised by HSE06's shift. Tauc's line is fitted where α is 30,000 to 200,000 per cm, and no gap is given where it ends well below the cells' lowest transitions. The index is at 633 nm, from ε∞ in a finite field, with that spectrum's dispersion.", "check_against_measurements": {"summary": "Against measurements on dense films and bulk glasses of oxides and oxynitrides, this method's mean error, and its root-mean-square error in a change, were: density 1% low and 5% (45 cases); Young's modulus 18% low and 21% (29 cases); index 1% high and 3% (34 cases); dielectric constant κ 3% low and 37% (76 cases); Tauc gap 13% low and 23% (31 cases, and 1 with no value). Over amorphous materials of all sorts, they were 1% high and 2% for 50 bond lengths, and 1% high and 13% for 53 coordination numbers. No formation energy or thermal conductivity was compared.", "properties": {"density": {"bar": "met", "least_change_taken_as_resolved": "12%"}, "Young's modulus": {"bar": "missed, with an error in a change of 21% (23% among films), against a bar of 11% and 64% for predicting no change", "least_change_taken_as_resolved": "26%"}, "refractive index": {"bar": "missed, with an error in a change of 4.1% among films, against a bar of 3.5% and 19% for predicting no change", "least_change_taken_as_resolved": "7%"}, "dielectric constant κ": {"bar": "missed, with an error in a change of 37% (45% among films), against a bar of 15% and 90% for predicting no change", "least_change_taken_as_resolved": "57%"}, "Tauc gap": {"bar": "missed, with an error in a change of 23%, against a bar of 9% and 39% for predicting no change", "least_change_taken_as_resolved": "26%"}, "mean bond length": {"bar": "missed, with an error in a change of 2.7% among films, against a bar of 2% and 22% for predicting no change", "least_change_taken_as_resolved": "4%"}, "mean coordination number": {"bar": "missed, with an error in a change of 13% (15% among films), against a bar of 10% and 69% for predicting no change", "least_change_taken_as_resolved": "17%"}}}, "density_g_per_cm3": {"mean": 2.824, "standard_error": 0.01, "cells": 6}, "youngs_modulus_gpa": {"mean": 138.408, "standard_error": 3.124, "cells": 6}, "refractive_index": {"mean": 1.825, "standard_error": 0.007, "cells": 4}, "static_dielectric_constant": {"mean": 8.352, "standard_error": 0.213, "cells": 4}, "tauc_gap_ev": {"mean": 5.02, "standard_error": 0.113, "cells": 4}, "mean_coordination": {"mean": 4.379, "standard_error": 0.027, "cells": 6}, "mean_bond_length_angstrom": {"mean": 1.914, "standard_error": 0.008, "cells": 6}, "formation_energy_ev_per_atom": {"mean": -1.959, "standard_error": 0.008, "cells": 6}, "reuss_lower_bound_on_youngs_modulus_gpa": 131.905, "neighbours": {"Ca": {"N": {"number": 3.231, "median_distance_angstrom": 2.506}, "O": {"number": 2.615, "median_distance_angstrom": 2.412}}, "N": {"Ca": {"number": 0.866, "median_distance_angstrom": 2.506}, "Si": {"number": 2.572, "median_distance_angstrom": 1.727}}, "O": {"Ca": {"number": 0.889, "median_distance_angstrom": 2.412}, "Si": {"number": 1.85, "median_distance_angstrom": 1.651}}, "Si": {"N": {"number": 2.546, "median_distance_angstrom": 1.727}, "O": {"number": 1.444, "median_distance_angstrom": 1.651}}}, "spectrum": {"note": "Near and below the gap it includes the defect states that so fast a quench leaves.", "photon_energy_ev": [4.0, 4.5, 5.0, 5.5, 6.0, 6.5, 7.0, 7.5, 8.0], "epsilon_2": [0.0, 0.004, 0.038, 0.163, 0.408, 0.808, 1.368, 1.979, 2.459]}, "notes_on_the_results": {"remarks": ["HSE06's highest filled and lowest empty levels at Γ, which may be a defect's, lie 4.01, 4.28, 4.66, 4.36 eV apart in the cells. It puts the six levels on each side of the gap 0.99 eV further apart, on average, than r²SCAN does.", "Tauc's line is fitted to the cells' mean r²SCAN spectrum of independent electrons, raised by that much, where α is 30,000 to 200,000 cm⁻¹. α first reaches 10,000 cm⁻¹ at 5.30 eV and 100,000 cm⁻¹ at 6.35 eV.", "The cells' own indices are 1.840, 1.806, 1.822, 1.833, and those cells' mean density is 2.827 g/cm³."]}, "run_times": ["melt and quench on the learned potential PET-MAD-S 1.6 (with VASP's single points, to correct its pressure), 6 runs (98 to 103 atoms): 5,725 to 6,172 s each on 4 vCPUs (AMD EPYC).", "r²SCAN+rVV10 relaxation in VASP, 6 runs (98 to 103 atoms): 343 to 948 s each on 16 vCPUs (AMD EPYC, Intel Xeon).", "r²SCAN response to a field in VASP, 4 runs (98 to 103 atoms): 988 to 3,851 s each on 16 vCPUs (AMD EPYC, Intel Xeon).", "r²SCAN+rVV10 force constants in VASP, 4 runs (98 to 103 atoms): 360 to 636 s each on 16 vCPUs (AMD EPYC, Intel Xeon).", "r²SCAN+rVV10 elastic constants in VASP, 6 runs (98 to 103 atoms): 658 to 954 s each on 16 vCPUs (AMD EPYC, Intel Xeon).", "HSE06 levels in VASP, 4 runs (98 to 103 atoms): 145 to 216 s each on 16 vCPUs (AMD EPYC).", "r²SCAN optical spectrum in VASP, 4 runs (98 to 103 atoms): 536 to 866 s each on 16 vCPUs (AMD EPYC)."]}